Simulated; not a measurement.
{"material": "amorphous SiO₂/largely crystalline HfO₂ with an oxide layer of 75% Sn and 25% Tc", "family": "dipole layers between amorphous silica and largely crystalline hafnia", "design": {"dopant": "Tc", "codopant": "Sn", "share": 75}, "added_cations_1e14_per_cm2": {"Sn": 5.44, "Tc": 1.81}, "method": "Learned potentials made this structure. NEP89 quenched the two films, and PET-MAD relaxed them, and then, with every mass set to 25 u, melted the middle of the stack at 5000 K, held it at 3200 K for 4.5 ps, cooled it to 1400 K in 9 ps and then to 100 K, and relaxed it. r²SCAN at 500 eV (PAW, Γ point, dipole correction) then relaxed it for up to 12 steps, towards 0.12 eV/Å. Atoms tagged 0 stayed where the potentials put them, and those tagged 2 moved as one body. The undoped stacks' and crystalline oxides' values were calculated beforehand in the DFT code, with the same PAW files. A threshold shift is the vacuum step of a blank, which is the same stack with a layer of HfO₂, less this stack's. In trials with Tc alone, no chain of bonds joined the silica to the hafnia in 8 of 11 cells. The shift of such a cell is that of two separate faces with the oxide between them, and not of a bonded gate stack.", "check_against_measurements": "This method missed its check: for six elements, differences between mean shifts were 0.32 V off, where 0.25 was allowed and predicting no change gives 0.44. That supports a large change's direction, and not its size. The other quantities are unchecked. No measured shift was compared for Sn. No measured shift was compared for Tc.", "limits": "There is no silicon channel, gate metal or fixed charge, and the layer was put at the interface by hand. The potentials have no explicit long-range electrostatics. PET-MAD's energies favour large dipoles more than r²SCAN's do, so it probably exaggerates differences between layers. The slab's free faces can set its gap. The melt's height is fixed by an assumed volume for each oxide, which the added thickness mostly repeats.", "note": "This is one small glass. Its step scatters from glass to glass by 0.6 to 1.2 V, depending on the layer, so only the mean of many is a prediction. A state's shares are as the DFT code divides it among the atoms, and another division would give other shares.", "zero_of_the_shifts": "The blank only adds HfO₂ to HfO₂, which should shift nothing, yet its vacuum step lies 0.26 ± 0.05 V from that of the stack with no layer, for an unknown cause. So the zero of these shifts is unsure by about that much, and those from the blank were mostly more negative than the measured ones.", "threshold_shift_of_all_cells_V": {"mean": 0.016, "standard_error": 0.079, "cells": 110, "mean_from_the_stack_with_no_layer": 0.303}, "r2SCAN": {"vacuum_step_hafnia_less_silica_eV": -2.155, "slab_gap_eV": 1.272, "highest_filled_state_shares": {"O": 0.96, "Si": 0.04, "Hf": 0.0, "Sn": 0.0, "Tc": 0.0}, "lowest_empty_state_shares": {"O": 0.49, "Si": 0.0, "Hf": 0.02, "Sn": 0.02, "Tc": 0.47}, "threshold_shift_V": 0.866, "largest_force_left_eV_per_angstrom": 0.055, "dopants": {"Sn": {"effective_coordination_number": 4.71, "oxygen_bond_angstrom": 2.072, "share_of_its_oxygens_on_Si": 0.1, "share_of_its_oxygens_on_Hf": 0.57}, "Tc": {"effective_coordination_number": 3.92, "oxygen_bond_angstrom": 1.714, "share_of_its_oxygens_on_Si": 0.0, "share_of_its_oxygens_on_Hf": 0.25}}, "Si_O_Si_bridges": 46, "oxygens_on_one_Si": 4, "O_O_bonds": 1}, "structure_from_the_learned_potentials": {"cell_angstrom": [10.5, 10.5, 30.0], "elements": "O O O Si O Si Si Si Si O O O Si O O Si O O Si O Si O O Si O Si O Si O Si O O O O O Si O O Si O Si O O O O O O Si O O O O O O O Si O Si Si Si Si O Si O O O O O Si O O O O Hf O Hf Hf O O O O O O O O O Hf Hf O O O Hf O Hf O O O O Hf O Hf O O O Hf O Hf Hf O O O O Hf Hf Hf O Hf Hf O Hf O O O Hf Hf Hf O O O Hf O Hf O O O O O O O O Hf O O O O O O O O O O O O O O O Sn Sn O O O Sn O Sn O O Sn Tc Sn Tc O", "tags": "101001111001011111000011000010001111110101010010000100011110101101010100221221221222211121211122222122112111212212211112111122121221112121111222111111111111111111111111111", "positions_angstrom": [[2.992, 5.316, 10.07], [8.64, 5.703, 7.497], [1.814, 9.703, 9.085], [5.654, 4.928, 6.687], [6.681, 10.021, 8.797], [5.74, 0.775, 9.008], [0.67, 4.226, 11.772], [2.809, 6.324, 11.364], [1.684, 4.847, 9.188], [6.353, 4.644, 8.134], [8.553, 8.902, 7.379], [1.221, 2.768, 12.213], [1.719, 0.686, 8.478], [7.935, 0.84, 11.911], [7.803, 6.128, 11.762], [9.093, 10.299, 11.402], [4.338, 9.334, 12.87], [0.067, 0.377, 11.785], [2.967, 1.622, 5.909], [2.766, 3.223, 5.598], [8.082, 9.222, 8.876], [2.188, 3.916, 7.967], [7.936, 7.793, 9.644], [1.373, 1.324, 11.448], [8.873, 7.211, 5.35], [7.969, 4.474, 8.344], [9.904, 9.843, 5.338], [2.728, 4.519, 6.552], [9.626, 4.377, 12.246], [0.227, 0.651, 5.879], [0.451, 7.987, 6.719], [4.494, 1.259, 5.416], [7.144, 3.395, 11.998], [9.069, 10.163, 9.767], [8.333, 4.406, 9.888], [2.828, 8.499, 9.236], [1.495, 1.571, 9.827], [6.152, 8.136, 11.462], [8.563, 2.838, 5.956], [2.753, 0.691, 11.995], [8.208, 5.837, 5.926], [6.198, 1.806, 10.153], [2.876, 1.287, 7.503], [4.363, 9.132, 9.192], [8.455, 3.114, 7.57], [5.592, 3.574, 5.822], [1.608, 5.53, 12.194], [9.53, 8.482, 6.165], [0.432, 0.506, 7.494], [6.58, 5.996, 5.879], [1.726, 0.815, 5.217], [2.429, 7.729, 10.61], [4.114, 5.325, 6.813], [0.811, 6.047, 8.506], [7.326, 1.817, 5.541], [7.681, 7.672, 11.248], [3.606, 0.789, 14.495], [4.025, 0.424, 12.982], [5.129, 7.938, 12.704], [1.43, 6.865, 7.254], [6.655, 1.838, 11.718], [1.761, 5.754, 6.102], [8.188, 4.561, 11.496], [0.626, 4.152, 10.156], [8.563, 4.352, 5.27], [8.111, 3.722, 14.757], [5.712, 1.647, 7.654], [4.327, 0.058, 9.557], [5.797, 2.002, 6.083], [8.701, 8.778, 11.941], [2.737, 7.598, 7.884], [9.898, 2.016, 5.575], [8.214, 3.031, 22.97], [9.688, 10.03, 24.354], [4.424, 1.34, 20.948], [9.689, 3.03, 24.354], [1.85, 8.28, 23.251], [6.594, 8.268, 21.181], [0.484, 4.778, 24.722], [2.963, 6.53, 22.967], [9.569, 4.7, 20.944], [5.684, 6.532, 22.773], [8.542, 1.281, 24.783], [3.291, 4.78, 24.781], [8.212, 6.533, 22.971], [8.972, 9.386, 15.004], [5.495, 3.011, 20.679], [2.377, 8.284, 19.049], [0.483, 8.281, 24.725], [8.408, 9.94, 19.663], [5.683, 10.03, 22.774], [5.622, 10.176, 20.555], [3.805, 5.375, 17.525], [0.158, 6.475, 20.62], [0.437, 3.029, 22.766], [5.732, 1.28, 24.73], [2.966, 3.03, 22.966], [8.543, 8.282, 24.783], [4.437, 3.029, 24.357], [1.696, 1.454, 21.022], [7.101, 1.281, 23.258], [3.29, 1.281, 24.78], [1.458, 6.41, 19.018], [6.13, 0.721, 18.623], [7.102, 4.781, 23.257], [5.925, 8.755, 19.011], [5.474, 6.49, 20.713], [10.297, 9.776, 20.66], [0.434, 10.029, 22.768], [4.362, 4.712, 20.808], [0.435, 6.531, 22.768], [8.544, 4.783, 24.782], [7.924, 7.994, 19.281], [7.099, 8.282, 23.26], [1.853, 4.778, 23.251], [1.511, 3.397, 18.977], [2.897, 4.958, 19.413], [2.941, 1.322, 19.433], [6.715, 6.276, 19.189], [4.434, 10.03, 24.358], [1.432, 8.313, 21.042], [3.75, 6.953, 19.883], [1.636, 4.806, 21.109], [8.109, 4.768, 19.488], [1.851, 1.281, 23.251], [9.688, 6.531, 24.354], [1.488, 0.984, 18.054], [5.732, 4.78, 24.727], [6.87, 4.746, 21.166], [4.435, 6.529, 24.357], [5.687, 3.029, 22.773], [8.138, 1.386, 19.24], [9.253, 6.389, 19.069], [3.911, 0.79, 17.287], [3.29, 8.28, 24.779], [3.61, 9.881, 19.705], [0.483, 1.281, 24.722], [6.936, 1.276, 21.088], [8.333, 8.446, 17.352], [9.432, 3.148, 18.886], [0.29, 3.057, 20.662], [2.962, 10.03, 22.967], [8.212, 10.031, 22.97], [5.731, 8.28, 24.732], [7.631, 4.718, 17.256], [8.456, 6.473, 15.21], [9.329, 8.046, 20.948], [1.129, 9.64, 15.9], [3.418, 8.445, 17.369], [4.123, 2.988, 18.975], [0.43, 9.174, 18.782], [6.871, 3.1, 19.158], [9.279, 1.031, 17.448], [3.402, 6.776, 15.106], [6.147, 9.941, 15.874], [6.054, 7.588, 13.995], [2.321, 0.677, 15.978], [9.878, 9.663, 16.791], [5.362, 1.325, 12.578], [9.681, 1.316, 20.636], [4.081, 6.703, 12.308], [5.066, 9.555, 17.428], [1.279, 2.347, 15.753], [7.313, 8.41, 15.353], [5.861, 7.295, 16.612], [10.208, 4.438, 16.432], [0.297, 2.544, 17.435], [4.567, 6.169, 16.133], [5.459, 2.372, 17.277], [8.617, 4.873, 15.858], [5.332, 4.922, 15.309]]}, "structure_after_r2SCAN": {"cell_angstrom": [10.5, 10.5, 30.0], "elements": "O O O Si O Si Si Si Si O O O Si O O Si O O Si O Si O O Si O Si O Si O Si O O O O O Si O O Si O Si O O O O O O Si O O O O O O O Si O Si Si Si Si O Si O O O O O Si O O O O Hf O Hf Hf O O O O O O O O O Hf Hf O O O Hf O Hf O O O O Hf O Hf O O O Hf O Hf Hf O O O O Hf Hf Hf O Hf Hf O Hf O O O Hf Hf Hf O O O Hf O Hf O O O O O O O O Hf O O O O O O O O O O O O O O O Sn Sn O O O Sn O Sn O O Sn Tc Sn Tc O", "tags": "101001111001011111000011000010001111110101010010000100011110101101010100221221221222211121211122222122112111212212211112111122121221112121111222111111111111111111111111111", "positions_angstrom": [[2.971, 5.298, 10.074], [8.64, 5.703, 7.497], [1.822, 9.712, 9.095], [5.654, 4.928, 6.687], [6.681, 10.021, 8.797], [5.731, 0.768, 8.999], [0.634, 4.218, 11.762], [2.758, 6.313, 11.347], [1.668, 4.838, 9.18], [6.353, 4.644, 8.134], [8.553, 8.902, 7.379], [1.182, 2.76, 12.207], [1.719, 0.686, 8.478], [7.904, 0.843, 11.894], [7.778, 6.129, 11.768], [9.068, 10.3, 11.4], [4.293, 9.346, 12.846], [0.042, 0.378, 11.791], [2.967, 1.622, 5.909], [2.766, 3.223, 5.598], [8.082, 9.222, 8.876], [2.188, 3.916, 7.967], [7.923, 7.794, 9.646], [1.338, 1.325, 11.426], [8.873, 7.211, 5.35], [7.969, 4.474, 8.344], [9.904, 9.843, 5.338], [2.728, 4.519, 6.552], [9.592, 4.372, 12.246], [0.227, 0.651, 5.879], [0.451, 7.987, 6.719], [4.494, 1.259, 5.416], [7.109, 3.396, 11.984], [9.066, 10.158, 9.771], [8.325, 4.407, 9.89], [2.817, 8.492, 9.236], [1.456, 1.58, 9.814], [6.134, 8.133, 11.467], [8.563, 2.838, 5.956], [2.732, 0.702, 11.948], [8.208, 5.837, 5.926], [6.153, 1.8, 10.158], [2.876, 1.287, 7.503], [4.36, 9.106, 9.254], [8.455, 3.114, 7.57], [5.592, 3.574, 5.822], [1.574, 5.515, 12.192], [9.53, 8.482, 6.165], [0.432, 0.506, 7.494], [6.58, 5.996, 5.879], [1.726, 0.815, 5.217], [2.375, 7.711, 10.594], [4.114, 5.325, 6.813], [0.811, 6.047, 8.506], [7.326, 1.817, 5.541], [7.664, 7.671, 11.243], [3.487, 0.798, 14.451], [3.983, 0.437, 12.95], [5.06, 7.941, 12.656], [1.43, 6.865, 7.254], [6.621, 1.839, 11.711], [1.761, 5.754, 6.102], [8.157, 4.562, 11.489], [0.603, 4.152, 10.149], [8.563, 4.352, 5.27], [7.828, 3.773, 14.643], [5.712, 1.647, 7.654], [4.321, 0.046, 9.556], [5.797, 2.002, 6.083], [8.668, 8.784, 11.943], [2.737, 7.598, 7.884], [9.898, 2.016, 5.575], [7.937, 3.038, 22.843], [9.411, 10.037, 24.228], [4.16, 1.354, 20.824], [9.413, 3.037, 24.228], [1.574, 8.287, 23.125], [6.333, 8.275, 21.057], [0.207, 4.785, 24.596], [2.687, 6.537, 22.84], [9.308, 4.705, 20.82], [5.408, 6.539, 22.646], [8.266, 1.288, 24.656], [3.015, 4.787, 24.654], [7.935, 6.54, 22.844], [8.748, 9.438, 14.919], [5.24, 3.019, 20.55], [2.127, 8.286, 18.927], [0.206, 8.288, 24.599], [8.168, 9.958, 19.528], [5.407, 10.037, 22.647], [5.359, 10.184, 20.434], [3.514, 5.394, 17.392], [-0.104, 6.487, 20.498], [0.16, 3.036, 22.64], [5.455, 1.287, 24.603], [2.689, 3.037, 22.84], [8.266, 8.289, 24.657], [4.161, 3.036, 24.23], [1.425, 1.448, 20.886], [6.824, 1.288, 23.132], [3.014, 1.288, 24.653], [1.199, 6.424, 18.903], [5.885, 0.742, 18.495], [6.826, 4.788, 23.13], [5.687, 8.775, 18.89], [5.217, 6.495, 20.59], [10.039, 9.801, 20.539], [0.158, 10.036, 22.641], [4.104, 4.722, 20.674], [0.158, 6.538, 22.641], [8.267, 4.79, 24.656], [7.679, 8.009, 19.168], [6.822, 8.288, 23.133], [1.576, 4.785, 23.125], [1.264, 3.404, 18.85], [2.639, 4.971, 19.288], [2.694, 1.327, 19.313], [6.471, 6.291, 19.082], [4.158, 10.037, 24.231], [1.172, 8.335, 20.909], [3.498, 6.962, 19.751], [1.374, 4.815, 20.983], [7.856, 4.78, 19.367], [1.575, 1.288, 23.124], [9.411, 6.538, 24.228], [1.234, 0.984, 17.933], [5.455, 4.786, 24.6], [6.603, 4.755, 21.04], [4.158, 6.536, 24.23], [5.41, 3.036, 22.646], [7.891, 1.396, 19.103], [9.006, 6.404, 18.954], [3.661, 0.799, 17.202], [3.013, 8.287, 24.652], [3.36, 9.879, 19.599], [0.206, 1.288, 24.596], [6.671, 1.279, 20.959], [8.112, 8.442, 17.237], [9.194, 3.16, 18.754], [0.032, 3.067, 20.533], [2.686, 10.037, 22.841], [7.935, 10.038, 22.844], [5.454, 8.287, 24.606], [7.378, 4.757, 17.141], [8.307, 6.494, 15.13], [9.076, 8.068, 20.831], [0.892, 9.683, 15.739], [3.146, 8.494, 17.244], [3.873, 2.992, 18.845], [0.172, 9.178, 18.645], [6.631, 3.113, 19.042], [9.042, 1.048, 17.316], [3.149, 6.846, 15.003], [5.92, 9.941, 15.78], [5.909, 7.541, 13.983], [2.112, 0.687, 15.849], [9.672, 9.685, 16.69], [5.336, 1.329, 12.6], [9.405, 1.342, 20.519], [4.031, 6.705, 12.277], [4.814, 9.561, 17.312], [1.108, 2.379, 15.655], [7.121, 8.433, 15.301], [5.582, 7.295, 16.549], [9.965, 4.4, 16.317], [0.068, 2.547, 17.31], [4.303, 6.186, 16.007], [5.196, 2.372, 17.154], [8.383, 4.885, 15.752], [5.044, 4.925, 15.184]]}, "run_times": ["melt and quench of 2 cells with the learned potential PET-MAD, 64 runs (171 atoms): 4,347 to 7,940 s each on 4 vCPUs (AMD EPYC).", "r²SCAN relaxation, 126 runs (171 atoms): 133 to 1,594 s each on 16 vCPUs (AMD EPYC, Intel Xeon).", "HSE06 single point, 4 runs (171 atoms): 742 to 1,314 s each on 16 vCPUs (AMD EPYC)."]}